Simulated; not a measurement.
{"formula": "BiRu2O6", "space_group": "P-31m", "property": "relaxed structure and formation energy", "method": {"name": "r²SCAN", "program": "dft", "known_error": "On oxides and halides in our tests, it missed measured formation enthalpies by 0.07 eV per atom and volumes by 1% on average. Its competing phases and elements may have used any of our builds. Put on one zero, their energies agreed within 0.13 meV per atom in nine of ten, but about one magnetic run in fifty ended in another state."}, "notes": ["A learned potential took the relaxation's first steps, and DFT finished it. No distortion of lower symmetry was looked for, except any that an order of spins or orbitals brings, so the crystal may be unstable against one.", "The values with spin–orbit coupling rest on a further run, with no atom moved and the spins started along c. All the others leave it out. In our tests on four compounds of Pb, formation energies lay 0.12 eV per atom below measured enthalpies on average without the coupling, and 0.03 below with it.", "The hull is built from a list of measured and predicted phases of these elements, in the same method. Most of those were relaxed by a learned potential and then loosely by DFT, which in a few left the potential's cell as it was.", "In our tests the cohesive energies of 22 transition metals missed by 0.4 eV per atom on average, and a compound carries its elements' errors in proportion.", "Without spin–orbit coupling, which lowers free atoms of Tl, Pb, Bi and Po, the cohesive energy is too high.", "The formation energy is relative to rhombohedral Bi, hcp Ru and O₂ molecules.", "Our list of phases has no other structure of this formula, so none was compared.", "Its gap is called direct or indirect in the zone of the magnetic cell, which is twice as large as the crystal's primitive cell and folds its bands.", "Its two gaps alone don't show whether spin–orbit coupling has inverted the bands.", "The magnetic orders were compared without spin–orbit coupling, which is strong on Ru, and can change which is lowest.", "r²SCAN can choose the wrong magnetic order, or give one to a crystal that really has none."], "caution": "Some of these results are doubtful; see the notes after them.", "values": {"formation_energy_eV_per_atom": -1.165, "energy_above_hull_meV_per_atom": 28, "cohesive_energy_eV_per_atom": 4.71, "band_gap_eV": 0.2, "gap_is_direct": false, "least_direct_gap_eV": 0.28, "density_g_per_cm3": 7.31, "volume_Å3_per_atom": 12.8, "magnetic_order": "antiferromagnetic", "kind_of_order_is_decided_in_this_method": true, "net_moment_μB_per_formula_unit": 0.0, "formation_energy_with_spin_orbit_eV_per_atom": -1.11, "band_gap_with_spin_orbit_eV": 0.12, "dimensions_of_bonding": 3, "is_polar": false, "nearest_neighbours_Å": {"Ru–O": 1.97, "Bi–O": 2.35}, "neighbours": {"Bi": "6 O at 2.35 Å [BiO₆ octahedron]", "Ru": "6 O at 1.97 Å [RuO₆ octahedron, angles 81 to 94°]", "O": "2 Ru at 1.97 Å (99° apart) and 1 Bi at 2.35 Å"}, "shortest_distances_of_other_pairs_Å": {"Ru–Ru": 3.0, "Bi–Ru": 3.88}, "lowest_mixture_of_other_formulas": [{"formula": "BiRuO4", "space_group": "P2_1/c", "share_of_atoms": 0.667, "formation_energy_eV_per_atom": -1.193, "structure_is_from": "Alexandria"}, {"formula": "RuO2", "space_group": "P4_2/mnm", "share_of_atoms": 0.333, "formation_energy_eV_per_atom": -1.193, "structure_is_from": "the Materials Project"}], "energy_above_that_mixture_meV_per_atom": 28}, "structure": {"cell": {"a": 5.198, "c": 4.924}, "sites": [["Bi", "1a", 0, 0, 0], ["Ru", "2d", "1/3", "2/3", 0.5], ["O", "6k", 0.3643, 0, 0.2838]], "relaxed_in": "r²SCAN", "before_relaxation": {"source": "a calculated one from the Alexandria database", "space_group": "P-31m", "cell": {"a": 5.275, "c": 4.909}, "sites": [["Bi", "1a", 0, 0, 0], ["Ru", "2d", "1/3", "2/3", 0.5], ["O", "6k", 0.3661, 0, 0.2808]]}}, "notes_on_the_results": {"notes": ["Through its 6 O, Bi shares corners with 12 Ru. Through its 6 O, Ru shares edges with 3 Ru, and corners with 6 Bi.", "The relaxed crystal is itself among the listed phases, one from Alexandria.", "Without a U, the gap in r²SCAN of a compound with moments on an open d shell can be several times too narrow."]}, "run_times": {"relaxation_and_ground_state": ["The learned potential PET-MAD, first guess at the structure, which DFT may not use (9 atoms): 21 s on 4 vCPUs (AMD EPYC).", "r²SCAN single point, 11 runs: from 4 s (9 atoms, 96 k-points, spin-polarised) to 60 s (18 atoms, 500 k-points, spin-polarised) on 4 vCPUs, summing to 2.8 min.", "r²SCAN single point, 5 runs (18 atoms, spin-polarised): from 9 s (192 k-points, light settings) to 28 s (500 k-points) on 16 vCPUs (AMD EPYC), summing to 67 s.", "r²SCAN relaxation (9 atoms, 392 k-points, spin-polarised, 7 steps): 52 s on 4 vCPUs (Intel Xeon Platinum 8175M).", "r²SCAN relaxation (18 atoms, 160 k-points, spin-polarised, 7 steps): 21 s on 16 vCPUs (AMD EPYC).", "r²SCAN single point with band energies (18 atoms, 500 k-points, bands at 74 k-points, spin-polarised): 3 s on one H100 GPU.", "r²SCAN single point with band energies, 2 runs (18 atoms, spin-polarised): 12 s (75 k-points, bands at 11 k-points) and 32 s (500 k-points, bands at 20 k-points) on 4 vCPUs (AMD EPYC 9R45).", "r²SCAN+SOC single point with band energies (18 atoms, 75 k-points, bands at 11 k-points): 5.0 min on 4 vCPUs (Intel Xeon 6975P-C).", "r²SCAN+SOC single point with band energies (18 atoms, 75 k-points, with a search for the band edges over many further k-points): 16 s on one H100 GPU.", "Together these used 62 vCPU-minutes and 19 s of an H100."]}}